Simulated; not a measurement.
{"formula": "Mg14ZnVO16", "space_group": "P4/mmm", "property": "relaxed structure and formation energy", "method": {"name": "r²SCAN+U (U = 1 eV on V)", "program": "dft", "known_error": "On oxides and halides with a U in our tests, it missed measured formation enthalpies by 0.03 eV per atom and volumes by 1% on average. Its competing phases and elements may have used any of our builds. Put on one zero, their energies agreed within 0.13 meV per atom in nine of ten, but about one magnetic run in fifty ended in another state."}, "notes": ["A learned potential took the relaxation's first steps, and DFT finished it. No distortion of lower symmetry was looked for, except any that an order of spins or orbitals brings, so the crystal may be unstable against one.", "The hull is built from a list of measured and predicted phases of these elements, in the same method. Most of those were relaxed by a learned potential and then loosely by DFT, which in a few left the potential's cell as it was.", "The energies of the metals with a U, and of O₂, F₂ and Cl₂, each have a shift that is fitted to measured formation enthalpies.", "A label such as Mg1 counts that element's sites, in the structure's order.", "The formation energy is relative to hcp Mg, hcp Zn, V's fitted energy and O₂'s fitted energy.", "Our list of phases has no other structure of this formula, so none was compared.", "The relaxed crystal is itself among the listed phases, one from the Materials Project.", "In our tests on oxides, the gap in r²SCAN with a U missed measured ones by 0.5 eV on average, and was about as often too wide as too narrow.", "r²SCAN+U can choose the wrong magnetic order, or give one to a crystal that really has none."], "values": {"formation_energy_eV_per_atom": -2.896, "energy_above_hull_meV_per_atom": 25, "band_gap_eV": 2.16, "density_g_per_cm3": 3.94, "volume_Å3_per_atom": 9.38, "magnetic_order": "antiferromagnetic", "kind_of_order_is_decided_in_this_method": true, "net_moment_μB_per_formula_unit": 0.0, "dimensions_of_bonding": 3, "is_polar": false, "nearest_neighbours_Å": {"Mg–O": 2.07, "V–O": 2.11, "Zn–O": 2.11}, "neighbours": {"Mg1, Mg2, Mg3 and Mg4": "6 O at 2.07 to 2.12 Å [MgO₆ octahedron]", "Zn": "6 O (2 at 2.11 and 4 at 2.13 Å) [ZnO₆ octahedron]", "V": "6 O (2 at 2.11 and 4 at 2.15 Å) [VO₆ octahedron]", "O1": "4 Mg at 2.11 Å and 2 Zn at 2.11 Å", "O2": "2 V at 2.11 Å and 4 Mg at 2.12 Å", "O3 and O4": "6 Mg at 2.10 to 2.11 Å", "O5": "5 Mg (1 at 2.09, 2 at 2.10 and 2 at 2.11 Å) and 1 Zn at 2.13 Å", "O6": "5 Mg (1 at 2.07 and 4 at 2.11 Å) and 1 V at 2.15 Å"}, "shortest_distances_of_other_pairs_Å": {"Mg–Zn": 2.98, "Mg–Mg": 2.98, "Mg–V": 2.99}, "lowest_mixture_of_other_formulas": [{"formula": "MgO", "space_group": "Fm-3m", "share_of_atoms": 0.875, "formation_energy_eV_per_atom": -3.047, "structure_is_from": "the Materials Project"}, {"formula": "ZnV2O4", "space_group": "I4_1/a", "share_of_atoms": 0.109, "formation_energy_eV_per_atom": -2.34, "structure_is_from": "the Materials Project"}, {"formula": "Zn", "share_of_atoms": 0.016}], "energy_above_that_mixture_meV_per_atom": 25}, "structure": {"cell": {"a": 8.436, "c": 4.22}, "sites": [["Mg", "2e", 0, 0.5, 0.5], ["Mg", "4k", 0.2494, 0.2494, 0.5], ["Mg", "4l", 0.2499, 0, 0], ["Mg", "4n", 0.249, 0.5, 0], ["Zn", "1b", 0, 0, 0.5], ["V", "1d", 0.5, 0.5, 0.5], ["O", "1a", 0, 0, 0], ["O", "1c", 0.5, 0.5, 0], ["O", "2f", 0, 0.5, 0], ["O", "4j", 0.2499, 0.2499, 0], ["O", "4m", 0.2525, 0, 0.5], ["O", "4o", 0.2454, 0.5, 0.5]], "relaxed_in": "r²SCAN+U (U = 1 eV on V)", "before_relaxation": {"source": "a calculated one from the Materials Project", "space_group": "P4/mmm", "cell": {"a": 8.549, "c": 4.282}, "sites": [["Mg", "2e", 0, 0.5, 0.5], ["Mg", "4k", 0.2495, 0.2495, 0.5], ["Mg", "4l", 0.2501, 0, 0], ["Mg", "4n", 0.249, 0.5, 0], ["Zn", "1b", 0, 0, 0.5], ["V", "1d", 0.5, 0.5, 0.5], ["O", "1a", 0, 0, 0], ["O", "1c", 0.5, 0.5, 0], ["O", "2f", 0, 0.5, 0], ["O", "4j", 0.25, 0.25, 0], ["O", "4m", 0.2531, 0, 0.5], ["O", "4o", 0.2452, 0.5, 0.5]]}}, "notes_on_the_results": {"notes": ["Through its 6 O, each Mg shares edges with 10 to 12 Mg, 0 to 2 Zn and 0 to 2 V, and corners with 2 to 6 Mg (Mg–O–Mg 178 to 180°), 0 to 2 Zn and 0 to 2 V. Through its 6 O, Zn shares edges with 12 Mg, and corners with 4 Mg and 2 Zn (Zn–O–Zn 180°). Through its 6 O, V shares edges with 12 Mg, and corners with 4 Mg and 2 V (V–O–V 180°).", "Occupations of the d shells' natural orbitals, out of 1 for each spin, with U = 1 eV on V: V, majority 0.99 × 3, 0.16 × 2 and minority 0.14, 0.13, 0.06 × 2, 0.05.", "Whether the band gap is direct is left open, since the calculated cell, of 64 atoms, is nearly 32 copies of a smaller one, whose bands it folds together."]}, "run_times": {"relaxation_and_ground_state": ["The learned potential PET-OMat, first guess at the structure, which DFT may not use (32 atoms): 8 s on 4 vCPUs (AMD EPYC).", "r²SCAN+U single point, 4 runs (32 atoms): from 16 s (32 k-points, light settings) to 24 s (54 k-points, spin-polarised, light settings) on 4 vCPUs (AMD EPYC), summing to 83 s.", "r²SCAN+U single point, 7 runs (spin-polarised): from 11 s (64 atoms, 16 k-points, light settings) to 35 s (64 atoms, 90 k-points) on 16 vCPUs (AMD EPYC), summing to 1.9 min.", "r²SCAN+U relaxation, 2 runs (spin-polarised): 18 s (32 atoms, 32 k-points, 5 steps) and 76 s (64 atoms, 90 k-points, 6 steps) on 16 vCPUs (AMD EPYC).", "r²SCAN+U single point with band energies, 2 runs (64 atoms, 90 k-points, spin-polarised): 45 s (bands at 24 k-points) and 1.9 min (bands at 51 k-points) on 16 vCPUs (AMD EPYC).", "Together these used 1.7 vCPU-hours."]}}